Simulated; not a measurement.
{"formula": "Y2CoRhO6", "space_group": "P2_1/c", "property": "orbital make-up of the electronic states", "method": {"name": "r²SCAN+U (U = 2.3 eV on Co), with Löwdin's projections of the states", "program": "our DFT code", "known_error": "In our tests on eleven compounds of Cr to Ni, VASP's U, which acts on other orbitals than our DFT code's, gave the d states 1 to 9 points more of the valence edge, in one made the lowest empty state another band's, and moved the d states' centre up by up to 0.4 eV and the anion's p down by up to 0.6 in the five where those were compared, while another choice of orbitals often changes a share by 10 to 60% of itself."}, "notes": ["Our DFT code projects the states on free atoms' orbitals, made orthogonal by Löwdin's method, and our own script averages over energy, so counts and shares are approximate.", "A shell's centre is the mean energy of the middle 80% of its filled states, over all its element's atoms, and its marks are the means around their 10% and 90% points. Its count includes its share of the bonds, so a formally empty shell has one too.", "What a shell has below the lowest energy that is counted, as in the 2s bands of N, O and F, is left out, so its count can be short.", "Energies are from the valence-band top, and states are counted down to −12 eV. A shell may have gaps between its marks, so its centre is a mean and needn't be a level. Weight in a distant band can pull a mark far out, and the centre too.", "The U lowers the filled states of the shell that it acts on and raises the empty ones, so these figures depend on its size.", "The shares of the highest filled and the lowest empty state are means over any states that are degenerate with them. Those within 0.3 eV can differ, since a flatter band nearby can outweigh that state.", "The rest of the states lies in shells that aren't named, such as most elements' outer s, or in no orbital, as between the atoms. Most metals' empty p shells aren't projected on, so their neighbours' counts and shares take in part of that weight.", "The d shell of Y is wide enough to take in part of the neighbours' states, so its weight in the filled states can be too high.", "The remaining notes are on the crystal's structure and ground state.", "In a compound of low-spin Fe, Co or Ni without moments, the gap in r²SCAN+U can be too wide as well as too narrow."], "values": {"filled_shells": {"Y 4d": {"electrons_per_atom": 1.2, "centre_eV": -4.08, "lower_mark_eV": -6.0, "upper_mark_eV": -1.6}, "Co 3d": {"electrons_per_atom": 7.2, "centre_eV": -2.9, "lower_mark_eV": -5.5, "upper_mark_eV": -1.1}, "Rh 4d": {"electrons_per_atom": 7.3, "centre_eV": -2.51, "lower_mark_eV": -5.9, "upper_mark_eV": -0.2}, "O 2p": {"electrons_per_atom": 4.9, "centre_eV": -3.64, "lower_mark_eV": -5.9, "upper_mark_eV": -1.2}}, "shares_within_0.3_eV_of_the_valence_band_top_percent": {"Rh 4d": 52, "O 2p": 40, "Co 3d": 4, "Y 4d": 2, "the rest": 2}, "shares_within_0.3_eV_of_the_conduction_band_bottom_percent": {"Co 3d": 42, "Rh 4d": 30, "O 2p": 19, "Y 4d": 2, "the rest": 7}, "shares_of_the_highest_filled_state_percent": {"Rh 4d": 52, "O 2p": 41, "Co 3d": 4, "Y 4d": 1, "the rest": 1}, "shares_of_the_lowest_empty_state_percent": {"Co 3d": 42, "Rh 4d": 33, "O 2p": 16, "Y 4d": 3, "the rest": 6}}, "structure": {"cell": {"a": 5.185, "b": 5.59, "c": 9.139, "beta": 125.08}, "sites": [["Y", "4e", 0.2259, 0.0775, 0.7497], ["Co", "2a", 0, 0, 0], ["Rh", "2d", 0.5, 0, 0.5], ["O", "4e", 0.12, 0.2036, 0.4421], ["O", "4e", 0.2524, 0.6863, 0.4459], ["O", "4e", 0.3574, 0.0393, 0.2422]], "relaxed_in": "r²SCAN+U (U = 2.3 eV on Co)", "starting_structure": "a calculated one from the Alexandria database"}, "ground_state": {"method": "r²SCAN+U", "program": "our DFT code", "energy_above_hull_meV_per_atom": 24, "magnetic_order": "none"}, "run_times": {"this_property": ["Our DFT code, r²SCAN+U single point with density of states (20 atoms, 100 k-points, 880-point k-mesh for the density of states): 57 s on 16 vCPUs (Intel Xeon)."]}}